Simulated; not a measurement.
{"formula": "Sr3Fe2TeO9", "space_group": "P-3m1", "property": "band gap", "method": {"name": "HSE06, without phonons or spin–orbit coupling, but for the values that name the coupling", "program": "dft", "known_error": "In our tests on 44 magnetic insulators of 3d metals, HSE06 missed the measured gap, mostly an edge of absorption, by 0.7 eV on average, and was usually too wide."}, "notes": ["Excitations within a partly filled d shell can absorb light far below this gap.", "That is with the moments along c, and is only an estimate, since a magnet's band edges may be other states in the two methods.", "The remaining notes are on the crystal's structure and ground state.", "r²SCAN+U can choose the wrong magnetic order, or give one to a crystal that really has none."], "structure": {"cell": {"a": 5.584, "c": 6.874}, "sites": [["Sr", "1a", 0, 0, 0], ["Sr", "2d", "1/3", "2/3", 0.3217], ["Fe", "2d", "1/3", "2/3", 0.8499], ["Te", "1b", 0, 0, 0.5], ["O", "3e", 0.5, 0, 0], ["O", "6i", 0.1622, 0.8378, 0.6605]], "relaxed_in": "r²SCAN+U (U = 2.5 eV on Fe)", "starting_structure": "a calculated one from the Materials Project"}, "values": {"band_gap_eV": 4.03, "gap_type": "indirect", "valence_top_at": "Γ", "conduction_bottom_at": "A", "least_direct_gap_eV": 4.11, "least_direct_gap_at": "A", "band_gap_with_spin_orbit_eV": 4.03, "sizes_of_the_largest_moments_within_atomic_spheres_μB": {"Fe": 3.88}}, "ground_state": {"method": "r²SCAN+U", "program": "dft", "energy_above_hull_meV_per_atom": 0, "band_gap_eV": 3.04, "band_gap_with_spin_orbit_eV": 3.04, "magnetic_order": "antiferromagnetic"}, "notes_on_the_results": {"notes": ["Spin–orbit coupling doesn't change the gap in r²SCAN+U on this structure, and so is taken not to change HSE06's."]}, "run_times": {"this_property": ["HSE06 single point with band energies (15 atoms, 36 k-points, bands at 3 k-points, spin-polarised): 66 s on 16 vCPUs (AMD EPYC)."]}}